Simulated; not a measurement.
{"step": "SiH3CH3* → CH3* + SiH3*", "covered_by": "PF3*, 5 in the cell, or 4.3 a nm²", "face": "CoSi(100)", "about": "Part of a network of reactions for the thermal atomic layer deposition of CoSi on itself. The slab was cut from the crystal at rev-vdW-DF2's lattice (a = 4.419 Å), and is 7.5 Å thick, with its lowest 50% of atoms held and Co and Si outermost. In rev-vdW-DF2 it had the lowest surface energy, by only 1 to 3%, of 29 endings of 6 low-index faces that aren't polar, each in its smallest cell, at chemical potentials midway between those of the film's equilibria with its two neighbouring solids. In rev-vdW-DF2's tests of this slab with Cl, CO and an adatom, a finer k-mesh than the energies' moved an energy of adsorption by up to 0.008 eV (0.5%), a wider cell (where the site was the same) by 0.005 eV (0.3%), and more held layers by 0.01 eV (0.7%), where the percentages are of those energies' mean size. The clean slab has no moment in rev-vdW-DF2, but r²SCAN+rVV10 has a magnetic state that is 20 meV an atom lower, which isn't used.", "method": "Plane-wave PAW DFT in our DFT code. rev-vdW-DF2 made the structures and vibrations, from starts that learned potentials proposed, and r²SCAN+rVV10, optB88-vdW and RPBE are single points on those structures. optB88-vdW is close kin to rev-vdW-DF2, so their agreement shows little. RPBE has no dispersion, so it binds large fragments too weakly, to the slab and to each other. A star marks what is adsorbed. Energies are electronic, with no zero-point energy unless they say so. PET-MAD ran with D3 dispersion. The slab is Co48Si48, with its lowest 48 atoms held, in a cell of 1.17 nm² by 25 Å, with a dipole correction. Its k-mesh is 2×2 shifted for structures and 3×3 for energies, which are extrapolated from a Gaussian smearing of 0.2 eV. Each energy had a search for lower electronic states. rev-vdW-DF2's also tested for a magnet, and the other methods have spin only where it found one. In a bond or a structure the slab's atoms are marked (s) and the layer's (l), and z is from the slab's highest atom under the layer alone. Atoms count as bonded within 1.22 times the sum of their covalent radii plus 0.1 Å, and hollows of different stacking aren't told apart. Wavenumbers are with the slab held still, so by the reduced mass the stretch of a bond to one of its atoms is too low, by up to about half where that atom is much the lighter. The layer is held still too, so the stretch of a heavy atom's bond to one of its light atoms can be several times too low. The layer's copies are spectators, and whatever the equation names is added to them. Every structure has that same count, which stay whole on the slab but are arranged anew, and its energy is taken against the layer alone, as its own search arranged it, which needn't be the lowest way. What is added can squeeze the spectators into the rest of a small cell, which can cost more than on a wide face at this coverage. Only a metal atom that is added, bare or in a complex, may bond to spectators, and not if one of its ligands is their like. Any other bond to one counts as another species, and so as another step. Whether such a layer would form, or last at a process's temperature, isn't tested here. Each reactant and product is at its lowest found, in a cell of its own with the whole layer. But SiH3CH3* was sought by landing the free molecule, so a lower form may lie behind a barrier. A path may pass through such a form, and the values still count from the given one.", "the_layer_alone_in_rev-vdW-DF2": {"copies_by_their_bonds": {"P to 1 Co": 5}}, "search": "The learned potential PET-MAD began 18 scans and 40 guesses with the bonds half made, tried tops in 64 further arrangements of the spectators, and refined the lowest. A further search put DFT's top on the clean face among the spectators. DFT tried only the lowest few paths, and a lower one may exist. Moves between sites, of the spectators too, are taken to be faster than the step.", "known_errors": ["Against 15 barriers of small molecules on Ru, Rh, Ir and NiAl, derived from measurements (three are those of functionals that match molecular beams, one of them RPBE), the mean absolute error was 0.41 eV (46% of the mean size) in rev-vdW-DF2, 0.50 (55%) in r²SCAN+rVV10, 0.35 (39%) in optB88-vdW and 0.16 (18%) in RPBE. On average rev-vdW-DF2 put the 7 from the gas 0.56 eV (77%) too low, the 5 splittings on the surface 0.29 eV (31%) too low and the 3 recombinations 0.28 eV (22%) too high. In rev-vdW-DF2, 29 differences between them of over 0.2 eV (0.87 on average) were 58% off, and 86% had the right sign. So rev-vdW-DF2 missed our pass mark (0.2 eV and 25%, with differences under 50% off and 85% right in sign). RPBE met it. Trends between faces are barely tested. No measured case had a halogen, a precursor or a large ligand, or was on Mo or a silicide.", "That check is of clean faces. Among spectators only two values were checked, water's binding among O on Ru and CO's barrier to burning among O on Rh (with 0.44 of a layer, against the measured 0.5), and the mean absolute error was 0.18 eV (20% of the mean size) in rev-vdW-DF2, 0.33 (37%) in r²SCAN+rVV10, 0.18 (21%) in optB88-vdW and 0.27 (30%) in RPBE. These are too few for a pass.", "A lower arrangement may exist. A fragment that is no step's reactant has seldom had such a start.", "Of 161 random states and tops on covered faces, a search twice as long from another seed found one lower by over 0.1 eV for 29 (18%), by 1.12 eV at most, and only a higher one for 25. It found one for 1 of the 2 that had none.", "In 14 random cases with no spin in the narrower cells, VASP's r²SCAN+rVV10 gave the saddles' heights over their two ends within 0.008 eV of this program's on average (1.0% of their mean size), and 0.04 eV at worst."], "outcome": "The top is a saddle that was converged on DFT's forces, with a negative curvature along its mode. DFT relaxations from its two sides gave the structures before and after it. Those could stop at 0.05 eV/Å, so either may be a shelf and no true minimum.", "top_above_the_reactants_eV": {"covered": {"rev-vdW-DF2": 1.36, "r²SCAN+rVV10": 1.31, "optB88-vdW": 1.49, "RPBE": 1.76, "range": "0.45 eV, 30% of their mean size (0.18 eV without RPBE)"}, "clean": {"rev-vdW-DF2": 0.88, "r²SCAN+rVV10": 1.0, "optB88-vdW": 0.85, "RPBE": 1.07}}, "top_above_the_free_molecule_eV": {"covered": {"rev-vdW-DF2": 0.25, "r²SCAN+rVV10": 0.0, "optB88-vdW": 0.34, "RPBE": 1.72, "range": "1.72 eV, 298% of their mean size (0.34 eV without RPBE)", "signs": "too near zero to tell"}, "clean": {"rev-vdW-DF2": -0.34, "r²SCAN+rVV10": -0.47, "optB88-vdW": -0.26, "RPBE": 0.55}}, "top_above_the_products_eV": {"covered": {"rev-vdW-DF2": 1.32, "r²SCAN+rVV10": 1.44, "optB88-vdW": 1.25, "RPBE": 1.34, "range": "0.19 eV, 14% of their mean size (0.19 eV without RPBE)"}, "clean": {"rev-vdW-DF2": 0.95, "r²SCAN+rVV10": 1.16, "optB88-vdW": 0.83, "RPBE": 0.94}}, "reaction_energy_eV": {"covered": {"rev-vdW-DF2": 0.05, "r²SCAN+rVV10": -0.13, "optB88-vdW": 0.24, "RPBE": 0.42, "range": "0.55 eV, 262% of their mean size (0.37 eV without RPBE)", "signs": "differ"}, "clean": {"rev-vdW-DF2": -0.07, "r²SCAN+rVV10": -0.16, "optB88-vdW": 0.02, "RPBE": 0.13}}, "rise_of_the_top_from_the_clean_face_eV": {"rev-vdW-DF2": 0.58, "r²SCAN+rVV10": 0.47, "optB88-vdW": 0.59, "RPBE": 1.18, "range": "0.71 eV, 101% of their mean size (0.12 eV without RPBE)", "signs": "agree"}, "entrance": "PET-MAD pressed the molecule through the layer onto the slab and lifted it off in several ways, and DFT relaxed only the highest point of the lowest one or two, with the height of its centre held and springs that keep its bonds from stretching far, which can raise it. A point whose layer then moved by over 0.8 Å is passed over, so the easiest way in may be lower. It lay 3.8 Å from the slab, and at -0.24 eV against the free molecule in rev-vdW-DF2. So no clear barrier over the gas was seen, but the potential may hide one further in. The layer moved by up to 0.3 Å in that relaxation, so a point further in may lie higher.", "rates": {"about": "By transition-state theory, at kT/h over the highest in free energy of the top and the two sides, with no tunnelling, diffusion or count of equivalent paths. Where two fragments meet, a constant is per site, and is to be multiplied by both coverages. The adsorbate's atoms vibrate harmonically on a rigid slab, with imaginary modes and those under 50 cm⁻¹ raised to that, which understates the entropy of what is loosely bound. They leave out the layer's own vibrations and the entropy of its arrangements.", "°C": [200, 300, 400], "forward": {"rev-vdW-DF2_zero_point_change_to_the_top_eV": -0.05, "rev-vdW-DF2_prefactor_over_the_top_at_300_°C_per_s": "8.2e+11", "log10_rate_constant_per_s": {"rev-vdW-DF2": [-2.2, 0.3, 2.1], "r²SCAN+rVV10": [-1.6, 0.8, 2.5], "optB88-vdW": [-3.5, -0.8, 1.1], "RPBE": [-6.4, -3.1, -0.9], "range": [4.8, 3.9, 3.4], "range_without_RPBE": [1.9, 1.6, 1.4]}}, "backward": {"rev-vdW-DF2_zero_point_change_to_the_top_eV": -0.02, "rev-vdW-DF2_prefactor_over_the_top_at_300_°C_per_s": "9.8e+12", "log10_rate_constant_per_s": {"rev-vdW-DF2": [-0.9, 1.6, 3.3], "r²SCAN+rVV10": [-2.2, 0.5, 2.4], "optB88-vdW": [-0.2, 2.2, 3.8], "RPBE": [-1.1, 1.4, 3.1], "range": [2.0, 1.7, 1.4], "range_without_RPBE": [2.0, 1.7, 1.4]}}, "from_the_gas": {"about": "Of an ideal gas that is trapped at every collision, and then either leaves or takes this step, on 15 sites a nm². It assumes a free way to where the path begins, which may be a ready hole in the layer, so the real chance may be orders of magnitude lower.", "collisions_per_site_and_s_at_10_Pa": [12000.0, 11000.0, 10000.0], "log10_chance_per_collision_if_the_way_in_is_free": {"rev-vdW-DF2": [-7.6, -7.0, -6.5], "r²SCAN+rVV10": [-4.9, -4.8, -4.7], "optB88-vdW": [-8.5, -7.7, -7.2], "RPBE": [-23.3, -20.0, -17.6], "range": [18.4, 15.2, 12.9], "range_without_RPBE": [3.6, 2.9, 2.5]}}}, "in_rev-vdW-DF2": {"apart": {"SiH3CH3*": "Si to 1 Co; H to 1 Co", "CH3*": "C to 1 Co and 1 Si; H to 1 Co", "SiH3*": "Si to 2 Co and 2 Si; H to 1 Co"}, "along_the_path": {"before": {"eV_against_the_top_on_the_structures_mesh": -1.28, "parting_C1–Si5_Å": 1.88, "bonded": "Si to 1 Co; H to 1 Co"}, "top": {"eV_against_the_top_on_the_structures_mesh": 0.0, "parting_C1–Si5_Å": 2.35, "bonded": "C to 1 Si; Si to 1 Co and 1 Si; H to 1 Co"}, "after": {"eV_against_the_top_on_the_structures_mesh": -0.45, "parting_C1–Si5_Å": 3.31, "bonded": "C to 1 Si; Si to 1 Co and 1 Si; H to 1 Co"}}, "at_the_top": {"bonds_to_the_slab_Å": {"C1–Si(s)": [1.96], "Si5–Co(s)": [2.14], "Si5–Si(s)": [2.9], "H8–Co(s)": [1.5]}, "own_bonds_Å": {"C1–H2": 1.1, "C1–H3": 1.12, "C1–H4": 1.1, "C1–Si5": 2.35, "Si5–H6": 1.49, "Si5–H7": 1.49, "Si5–H8": 1.89}, "bader_charge_e": -0.1, "bader_charges_e": {"C1": -0.79, "H2": 0.07, "H3": 0.02, "H4": 0.06, "Si5": 1.96, "H6": -0.62, "H7": -0.61, "H8": -0.19}, "work_function_eV": {"the_layer_alone": 5.52, "with_it": 5.24}, "wavenumbers_cm-1": "103i 114 186 214 301 338 352 453 491 561 608 697 749 785 960 1220 1378 1408 1946 2147 2160 2838 2996 3048", "to_the_nearest_spectators_Å": ["H3–F(l) 2.09", "H8–F(l) 2.36", "H2–P(l) 2.65"], "structure_Å": "C1 0.00 0.00 1.98; H2 0.08 -1.09 2.03; H3 -1.07 0.10 2.28; H4 0.65 0.39 2.77; Si5 -0.94 2.15 1.98; H6 -0.15 2.46 3.20; H7 -2.32 1.85 2.47; H8 -0.01 3.55 1.10; Si(s) 0.50 0.45 0.14; Co(s) -0.54 2.72 -0.04; F(l) -2.84 -0.52 3.21; F(l) 1.17 4.85 2.67; P(l) -0.13 -3.74 2.02"}}, "notes": ["On the clean face, the C–Si distance is already 2.66 Å in the minimum before the saddle, which is past what counts as a bond."], "doubts": ["Some of these results are doubtful; see the notes after them."], "notes_on_the_results": {"doubts": ["On PET-MAD 10 of 40 starts of SiH3CH3* on the clean face broke up, so it may split as it lands. Its state is only the lowest that stayed whole."]}, "run_times": ["a search for a fragment's layers with the learned potential PET-MAD (132 atoms): 3,594 s on 16 vCPUs (AMD EPYC).", "anneals by molecular dynamics, and relaxations with a learned potential, and not DFT (116 atoms): 90 s on one shared H100.", "relaxations with a learned potential, and not DFT (116 atoms): 2 s on one shared H100.", "rev-vdW-DF2 relaxation of a slab in our DFT code, 5 runs (116 atoms): 132 to 266 s each on 16 vCPUs (AMD EPYC).", "rev-vdW-DF2 single point on a slab in our DFT code, with a search for lower electronic states, 3 runs (116 to 124 atoms): 25 to 1,569 s each on 16 vCPUs (AMD EPYC, Intel Xeon).", "a search for a fragment's poses with the learned potential PET-MAD (104 atoms): 585 s on 16 vCPUs (AMD EPYC).", "a search for a step's saddles with the learned potential PET-MAD, 3 runs (104 to 124 atoms): 1,862 to 3,254 s each on 16 vCPUs (AMD EPYC).", "a search for a fragment's poses among spectators with the learned potential PET-MAD (124 atoms): 1,045 s on 16 vCPUs (Intel Xeon).", "rev-vdW-DF2 search for a saddle and its ends in our DFT code, with the learned potential PET-MAD choosing the steps, 2 runs (124 atoms): 658 to 1,938 s each on 16 vCPUs (AMD EPYC, Intel Xeon).", "r²SCAN+rVV10 single point on a slab in our DFT code, with a search for lower electronic states, 2 runs (116 to 124 atoms): 187 to 342 s each on 16 vCPUs (AMD EPYC, Intel Xeon).", "optB88-vdW single point on a slab in our DFT code, with a search for lower electronic states, 2 runs (116 to 124 atoms): 94 to 99 s each on 16 vCPUs (AMD EPYC).", "RPBE single point on a slab in our DFT code, with a search for lower electronic states, 2 runs (116 to 124 atoms): 47 to 132 s each on 16 vCPUs (AMD EPYC, Intel Xeon).", "rev-vdW-DF2 force constants of an adsorbate by finite differences in our DFT code, 2 runs (124 atoms): 432 to 636 s each on 16 vCPUs (AMD EPYC)."]}